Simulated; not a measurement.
{"formula": "La5InSn2", "space_group": "I4/mcm", "property": "magnetic ground state among collinear orders", "method": {"name": "r²SCAN", "program": "dft", "known_error": "On metals with no moment on V to Ni or in an f shell in our tests, it told rightly whether a magnet has a net moment or is an antiferromagnet in 4 of 7, gave moments to 7 of 18 that have no magnetic order, and made weak magnets' moments several times too large. Its competing phases and elements may have used any of our builds. Put on one zero, their energies agreed within 0.13 meV per atom in nine of ten, but about one magnetic run in fifty ended in another state."}, "notes": ["The moments are spins alone, and a site's is that within a sphere whose radius is about 0.4 of its atom's shortest bond.", "A label such as La1 counts that element's sites, in the structure's order.", "The values with spin–orbit coupling rest on a further run, with no atom moved and the spins started along c. All the others leave it out.", "The polarisation is averaged over about 0.1 eV."], "caution": "Some of these results are doubtful; see the notes after them.", "values": {"magnetic_order": "ferromagnetic", "kind_of_order_is_decided_in_this_method": false, "net_moment_μB_per_formula_unit": 1.86, "magnetisation_T": 0.081, "site_moments_μB": {"La1": 0.1, "La2": 0.16, "In": -0.04, "Sn": -0.04}, "spin_polarisation_at_fermi_level_percent": 49, "with_spin_orbit": {"sizes_of_spin_moments_μB": {"La": 0.15}, "net_spin_moment_μB_per_formula_unit": 1.83}, "without_it_on_the_same_k_points": {"sizes_of_spin_moments_μB": {"La": 0.15}, "net_spin_moment_μB_per_formula_unit": 1.83}, "list_of_orders": [{"order": "parallel spins", "energy_meV_per_magnetic_atom": 0}, {"order": "no moments", "energy_meV_per_magnetic_atom": 19.3}]}, "structure": {"cell": {"a": 8.618, "c": 14.484}, "sites": [["La", "4c", 0, 0, 0], ["La", "16l", 0.17, 0.67, 0.1499], ["In", "4a", 0, 0, 0.25], ["Sn", "8h", 0.3704, 0.8704, 0]], "relaxed_in": "r²SCAN", "starting_structure": "a calculated one from the Alexandria database"}, "ground_state": {"method": "r²SCAN", "program": "dft", "energy_above_hull_meV_per_atom": 33}, "notes_on_the_results": {"notes": ["By their coarse meshes of k-points, the list's energies can be several meV off.", "The crystal lies 33 meV per atom above another structure of this formula, one built by analogy with a form of La₅GaSn₂, in space group I4/mcm too but with its atoms arranged differently.", "The magnetic order is undecided, since a rougher run with opposed spins, which are slight within the atomic spheres, ended near or below parallel spins and wasn't followed up. The values are for the lowest of the other states. DFT often gives a metal weak moments that the real one lacks, so this one's may not be real.", "No state is clearly lower than this one, of those found from 13 collinear starts. The list's distances and energies, per La, are from rougher runs with fewer k-points, on the structure relaxed from parallel spins. With the two compared states relaxed and with the full k-points, the best other state lies 17.2 meV per La higher. One rougher run, whose opposed spins are slight within the atomic spheres, ended 1.3 meV per La above parallel spins, and isn't counted among the other states. So parallel spins may lead by less or not at all."]}}